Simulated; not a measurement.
{"formula": "Tl2Cr2TeSe6", "space_group": "C2/m", "property": "magnetic ground state among collinear orders", "method": {"name": "r²SCAN+rVV10", "program": "dft", "known_error": "On insulators without a U in our tests, it told rightly whether a magnet has a net moment or is an antiferromagnet in 124 of 135, missed measured ordered moments by 0.4 μB on average, and gave an order to 9 of 22 that really have none. Its competing phases and elements may have used any of our builds. Put on one zero, their energies agreed within 0.13 meV per atom in nine of ten, but about one magnetic run in fifty ended in another state."}, "notes": ["The moments are spins alone, and a site's is that within a sphere whose radius is about 0.4 of its atom's shortest bond.", "A label such as Se1 counts that element's sites, in the structure's order.", "The values with spin–orbit coupling rest on a further run, with no atom moved and the spins started along c. All the others leave it out.", "The ground state's two gaps alone don't show whether spin–orbit coupling has inverted the bands."], "caution": "Some of these results are doubtful; see the notes after them.", "values": {"magnetic_order": "ferromagnetic", "kind_of_order_is_decided_in_this_method": true, "net_moment_μB_per_formula_unit": 6.0, "magnetisation_T": 0.24, "site_moments_μB": {"Cr": 2.94, "Te": 0.07, "Se1": -0.07, "Se2": -0.07}, "with_spin_orbit": {"sizes_of_spin_moments_μB": {"Cr": 2.94}, "net_spin_moment_μB_per_formula_unit": 5.99}, "without_it_on_the_same_k_points": {"sizes_of_spin_moments_μB": {"Cr": 2.94}, "net_spin_moment_μB_per_formula_unit": 6.0}, "list_of_orders": [{"order": "parallel spins", "energy_meV_per_magnetic_atom": 0}, {"order": "spins opposed in none of the Cr–Cr pairs at 3.79 Å, none at 3.84 Å and half at 7.89 Å", "energy_meV_per_magnetic_atom": 2.5}, {"order": "spins opposed in none of the Cr–Cr pairs at 3.79 Å, none at 3.84 Å and all at 7.89 Å", "energy_meV_per_magnetic_atom": 5.7}, {"order": "spins opposed in half of the Cr–Cr pairs at 3.79 Å, none at 3.84 Å and none at 7.89 Å", "energy_meV_per_magnetic_atom": 17.9}, {"order": "spins opposed in all of the Cr–Cr pairs at 3.79 Å, none at 3.84 Å and all at 7.89 Å", "energy_meV_per_magnetic_atom": 31}]}, "structure": {"cell": {"a": 6.586, "b": 11.421, "c": 7.888, "beta": 104.95}, "sites": [["Tl", "4g", 0, 0.1573, 0], ["Cr", "4h", 0, 0.3321, 0.5], ["Te", "2c", 0, 0, 0.5], ["Se", "4i", 0.3033, 0, 0.3098], ["Se", "8j", 0.2392, 0.1776, 0.6909]], "relaxed_in": "r²SCAN+rVV10", "starting_structure": "a calculated one from the Alexandria database"}, "ground_state": {"method": "r²SCAN+rVV10", "program": "dft", "energy_above_hull_meV_per_atom": 14}, "notes_on_the_results": {"notes": ["By their coarse meshes of k-points, the list's energies can be several meV off.", "This is the lowest state found from 14 collinear starts. The list's distances and energies, per Cr, are from rougher runs with fewer k-points, on the structure relaxed from parallel spins. With the two compared states relaxed and with the full k-points, the best other state of short period (spins opposed in none of the pairs at 3.79 Å, none at 3.84 Å and all at 7.89 Å) lies 4.7 meV per Cr higher. An order that turns over less often, as with two layers up and two down, or unevenly, as with one spin in four, lies closer to parallel spins, at +2.4 meV per Cr with the full k-points, but isn't counted as the best other state. The gap depends on the magnetic order: on the k-points of the final runs in r²SCAN+rVV10, an order with opposed spins at +4.7 meV per Cr has a gap about 0.5 eV wider than the given order's. The list leaves out further states, from +18.1 up.", "Calculated moments can open a gap as narrow as this crystal's in one that is really a metal, as r²SCAN's do in TaSe₂, though a real gap may also be wider."]}}